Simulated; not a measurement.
{"material": "amorphous Y₀.₈Mg₀.₂O₁.₄ on GaN", "family": "amorphous insulators on GaN and silicon carbide", "design": {"channel": "GaN", "host": "Y", "guest": "Mg", "share": 0.2, "nitrogen": 0}, "what": "band alignment of amorphous Y₀.₈Mg₀.₂O₁.₄ on GaN(0001)", "method": "The line-up is the mean of 10 stacks in r²SCAN, and the insulator's edges are the median of 6 vibrating cells in dielectric-dependent PBE0. All were quenched with the learned potential PET-MAD. The channel's edges are HSE06's, with spin–orbit coupling. The code is our DFT code, but for the channel's lattice and spin–orbit shift and the permittivity, which are VASP's. The interfaces are abrupt, with no interlayer. A stack has a gap if r²SCAN gives it over 0.3 eV at its one k-point. The others are averaged in, and the barriers are unsound if they are the majority. The optical permittivity is from r²SCAN in VASP.", "check_against_measurements": {"summary": "Barriers for holes were compared with 18 photoemission values from three groups, mostly of simple oxides on GaN. A change of insulator within one group's values was 0.63 eV off, against 1.03 eV for predicting no change, but among the metal oxides alone it was hardly better than predicting no change. Barriers for electrons failed the same check (1.6 eV off, no better than no change), and oxynitrides, the interface's own dipole and the other properties are unchecked.", "properties": {"barrier for holes": {"bar": "missed, with an error in a change of 0.63 eV, where 0.5 was allowed and predicting no change gives 1.03", "least_change_taken_as_resolved": "0.65 eV"}}, "failed": {"barrier for electrons": "an error in a change of 1.63 eV, against a bar of 0.50 and 1.60 for predicting no change"}}, "known_limit": "Against 12 measured cases on GaN and SiC, ten of this method's conduction edges were within about 0.8 eV, as often high as low. MgO's was about 3 eV too low, and that of an oxide of Al and Ti 1.5 eV too high. So a change in the barrier for electrons between insulators was no better than predicting none.", "caveats": ["By our own rule, a cell is partly crystallised if its cations' strongest Bragg peak is over half a perfect crystal's. Glassy ones have 0.15 to 0.4 of it, and some lie between.", "The hybrid's gaps of these glasses can miss those of real films by about 2 eV either way. Silica's is 9.9 eV against a measured 8.9 (Afanas'ev and Stesmans, 2000), and MgO's barriers on GaN are 2.3 eV for holes and 0.1 for electrons, against a measured 1.2 and 2.8 (Supardan and colleagues, 2019)."], "percent_of_stacks_with_a_gap": 100.0, "channel_gap_ev": 3.154, "values": {"electron_barrier_ev": 1.629, "hole_barrier_ev": 1.029, "insulator_gap_ev": 5.812, "density_g_cm3": 4.769, "optical_permittivity": 3.716}, "standard_errors_of_sampling": {"electron_barrier_ev": 0.234, "hole_barrier_ev": 0.223, "insulator_gap_ev": 0.095, "density_g_cm3": 0.018, "optical_permittivity": 0.012}, "partly_crystallised_but_counted_with_the_rest": {"stacks": "2 of 10", "cells_of_the_glass": "0 of 6"}, "definitions": "The barrier for holes is the channel's valence edge less the insulator's, and that for electrons is the insulator's conduction edge less the channel's. By our own rule, the glass's valence edge passes over one filled level for every 20 anions, which in oxides usually puts it 0.2 to 0.7 eV under the highest, and with nitrogen can put it further. Its conduction edge passes over up to as many empty levels that are spread over fewer than ten atoms.", "run_times": ["r²SCAN and HSE06 on the channel's crystal in our DFT code (4 atoms): 11 s on 16 vCPUs (Intel Xeon).", "melt, quench and vibrations of the glass with PET-MAD, 6 runs (108 atoms): 1,664 to 1,764 s each on 4 vCPUs (AMD EPYC).", "r²SCAN relaxation of the glass in our DFT code, 6 runs (108 atoms): 193 to 602 s each on 16 vCPUs (AMD EPYC, Intel Xeon).", "levels of the glass in our DFT code, once with HSE06 and twice with dielectric-dependent PBE0, 6 runs (108 atoms): 225 to 496 s each on 16 vCPUs (AMD EPYC, Intel Xeon).", "melt and quench of the insulator on the channel with PET-MAD, 10 runs (285 atoms): 675 to 1,600 s each on 16 vCPUs (AMD EPYC, Intel Xeon).", "r²SCAN relaxation of the stack in our DFT code, 10 runs (375 atoms): 264 to 811 s each on 16 vCPUs (AMD EPYC, Intel Xeon)."]}